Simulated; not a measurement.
{"formula": "EuMoF6", "space_group": "R-3", "property": "magnetic ordering temperature, exchange couplings and magnons", "method": {"name": "r²SCAN+U (U = 5.4 eV on Eu and 2.7 eV on Mo) linear response, with a classical Monte Carlo", "program": "The DFT code and UppASD 6.0.2", "known_error": "Our tests had too few crystals with such spins to give its error."}, "notes": ["These values belong to the calculated collinear order, which may well not be the real one, and another order would have others.", "The spins are turned slightly, with all the electrons free to relax, and the energy is mapped on E = −Σ J e·e over pairs of unit vectors, so a positive J favours parallel spins.", "The response is on a k-mesh of 216 points, with 92 empty bands and a smearing of 0.05 eV.", "The Curie–Weiss temperature is much rougher than an ordering temperature, and can have the wrong sign where couplings compete.", "The remaining notes are on the crystal's structure and ground state.", "r²SCAN can make the volume of a compound of divalent Eu 5% too small. It also binds trivalent Eu too weakly, by about 0.6 eV for each Eu atom beyond its usual error, in our test against measurement.", "r²SCAN+U can choose the wrong magnetic order, or give one to a crystal that really has none."], "caution": "Some of these results are doubtful; see the notes after them.", "structure": {"cell": {"a": 5.541, "c": 15.305}, "sites": [["Eu", "3a", 0, 0, 0], ["Mo", "3b", 0, 0, 0.5], ["F", "18f", 0.0213, 0.3884, 0.2452]], "relaxed_in": "r²SCAN+U (U = 2.7 eV on Mo)", "starting_structure": "a guess, made by putting other elements into another crystal's structure, and relaxing or resizing it with learned potentials"}, "values": {"curie_temperature_K": null}, "ground_state": {"method": "r²SCAN+U", "program": "dft", "energy_above_hull_meV_per_atom": 46, "magnetic_order": "ferromagnetic", "kind_of_order_is_decided_in_this_method": false}, "notes_on_the_results": {"notes": ["None of the figures below is given as a value, since its Eu has the moment of the trivalent ion, whose real orbital moment cancels its spin, so that the real crystal may lack the model's spins on Eu.", "In this calculation it is an insulator, with a gap of 0.50 eV. That is judged on a k-mesh, between whose points so narrow a gap may close. Its spins are Eu 6.05 and Mo 2.94 μB, with what they induce around them.", "The chief couplings in meV, each with the first atom's number of such neighbours: Eu–Mo +3.17 (4 at 4.09 Å), +1.36 (2 at 4.09 Å); Mo–Mo +0.08 (2 at 5.54 Å), +0.01 (4 at 5.54 Å), −0.11 (2 at 6.02 Å), +0.08 (2 at 6.02 Å), 0.00 (2 at 6.02 Å).", "All of one atom's couplings add up to: Eu +15.5, Mo +15.9 meV. The model fades them out between 7 and 14 Å, and each sum is of the faded ones, though the chief couplings are given whole. Pairs that the crystal's symmetry relates have different couplings in this order, which no Heisenberg model on a rigid lattice would give. One cause may be that the order strains the cell, so that the pairs' lengths differ from those listed by up to 0.10 Å. The couplings are therefore averaged for all but the magnons, and then add up to: Eu +15.5, Mo +15.9 meV.", "In the model this order is stable against every small turn, so no spiral, canting or other order lies lower.", "In a classical Monte Carlo (UppASD) it orders at 45 K, against 61 K in mean field. The Curie–Weiss temperature is +48 K for these classical spins.", "Magnons, by UppASD's linear spin-wave theory without anisotropy: their band is 16 meV wide, and the stiffness D of ħω = Dq² is 19 meV Å², the geometric mean of three principal values that run from 11 to 29. That is an exchange stiffness A of 0.50 pJ/m.", "In our tests this response put near neighbours' couplings up to about 4 meV too far in favour of the order that it started from. With couplings as weak as these, that can decide whether the order is stable, and raise its temperature and its magnons' energies and speeds.", "The remaining notes are on the crystal's structure and ground state.", "Its Eu has a moment of about 6 μB, which marks it as trivalent, or nearly so. The real trivalent ion has no moment in its ground state, since its orbital moment, which is left out here, cancels its spin. r²SCAN+U also puts its one empty majority-spin 4f level at or just above the Fermi level, which closes any real gap or makes it far too narrow.", "The magnetic order is undecided, since the lowest states are too close to rank with confidence.", "In its magnetic order, a distortion strains the crystal by up to 2.5% and shifts atoms by up to 0.06 Å, which is averaged out in the structure that is given.", "r²SCAN puts europium's filled 4f states too high, which often closes a gap, and then makes its magnetic order unreliable. In that functional the crystal's electrons nearly fill whole bands, so the real one may well be a semiconductor."]}, "run_times": {"this_property": ["r²SCAN+U single point (8 atoms, 5×5×5 k-mesh, spin-polarised, light settings): 17 s on 4 vCPUs (Intel Xeon).", "r²SCAN+U single point with exchange couplings (8 atoms, 6×6×6 k-mesh, spin-polarised): 6.7 min on 16 vCPUs (Intel Xeon).", "UppASD, classical Heisenberg Monte Carlo temperature scan with the model's ground state and spin waves (2 spins and 172 couplings per cell, supercells of some thousands of spins): 20 s on 16 vCPUs (AMD EPYC).", "Together these used 1.9 vCPU-hours."]}}